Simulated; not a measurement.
{"material": "amorphous SiO₂/largely crystalline HfO₂ with an oxide layer of 75% Nb and 25% Mo", "family": "dipole layers between amorphous silica and largely crystalline hafnia", "design": {"dopant": "Mo", "codopant": "Nb", "share": 75}, "added_cations_1e14_per_cm2": {"Mo": 1.81, "Nb": 5.44}, "method": "Learned potentials made this structure. NEP89 quenched the two films, and PET-MAD relaxed them, and then, with every mass set to 25 u, melted the middle of the stack at 5000 K, held it at 3200 K for 4.5 ps, cooled it to 1400 K in 9 ps and then to 100 K, and relaxed it. r²SCAN at 500 eV (PAW, Γ point, dipole correction) then relaxed it for up to 12 steps, towards 0.12 eV/Å. Atoms tagged 0 stayed where the potentials put them, and those tagged 2 moved as one body. The undoped stacks' and crystalline oxides' values were calculated beforehand in the DFT code, with the same PAW files. A threshold shift is the vacuum step of a blank, which is the same stack with a layer of HfO₂, less this stack's.", "check_against_measurements": "This method missed its check: for six elements, differences between mean shifts were 0.32 V off, where 0.25 was allowed and predicting no change gives 0.44. That supports a large change's direction, and not its size. The other quantities are unchecked. No measured shift was compared for Mo. No measured shift was compared for Nb.", "limits": "There is no silicon channel, gate metal or fixed charge, and the layer was put at the interface by hand. The potentials have no explicit long-range electrostatics. PET-MAD's energies favour large dipoles more than r²SCAN's do, so it probably exaggerates differences between layers. The slab's free faces can set its gap. The melt's height is fixed by an assumed volume for each oxide, which the added thickness mostly repeats.", "note": "This is one small glass. Its step scatters from glass to glass by 0.6 to 1.2 V, depending on the layer, so only the mean of many is a prediction. A state's shares are as the DFT code divides it among the atoms, and another division would give other shares.", "zero_of_the_shifts": "The blank only adds HfO₂ to HfO₂, which should shift nothing, yet its vacuum step lies 0.26 ± 0.05 V from that of the stack with no layer, for an unknown cause. So the zero of these shifts is unsure by about that much, and those from the blank were mostly more negative than the measured ones. This layer's mean shift is negative from the blank and positive from the stack with no layer, so the calculation doesn't show which way it moves a threshold.", "threshold_shift_of_all_cells_V": {"mean": -0.178, "standard_error": 0.065, "cells": 124, "mean_from_the_stack_with_no_layer": 0.084}, "r2SCAN": {"vacuum_step_hafnia_less_silica_eV": 0.287, "slab_gap_eV": 2.553, "highest_filled_state_shares": {"Si": 0.03, "O": 0.95, "Hf": 0.01, "Nb": 0.0, "Mo": 0.0}, "lowest_empty_state_shares": {"Si": 0.02, "O": 0.41, "Hf": 0.02, "Nb": 0.18, "Mo": 0.37}, "threshold_shift_V": -2.262, "largest_force_left_eV_per_angstrom": 0.089, "dopants": {"Mo": {"effective_coordination_number": 4.52, "oxygen_bond_angstrom": 1.819, "share_of_its_oxygens_on_Si": 0.4, "share_of_its_oxygens_on_Hf": 0.3}, "Nb": {"effective_coordination_number": 5.33, "oxygen_bond_angstrom": 1.97, "share_of_its_oxygens_on_Si": 0.25, "share_of_its_oxygens_on_Hf": 0.54}}, "Si_O_Si_bridges": 41, "oxygens_on_one_Si": 13, "O_O_bonds": 0}, "structure_from_the_learned_potentials": {"cell_angstrom": [10.5, 10.5, 30.0], "elements": "Si Si O O O Si O Si Si O O Si O O Si O O O O O O Si O O Si Si Si Si O O O Si O O O O Si O Si O O O O O Si O O O Si O O Si O Si O O Si O O O Si O Si O O O O O Si O Si O O O O Hf O Hf O Hf O O Hf O Hf Hf O O Hf O O O Hf O Hf O Hf O O O Hf O Hf O Hf Hf O Hf O O O O O O O O O O O O Hf O O O O Hf Hf O O Hf O O O Hf Hf Hf O Hf O O Hf O O O O Nb O O Nb Nb O O O O O O O O O O O Nb O O Nb O Mo O Mo Nb O O O", "tags": "01101100010001111011011010111101100111011111110010010011101000001100010021211111222212222112121221111122111221211121212122121212122221222111221111111111111111111111111111111", "positions_angstrom": [[5.265, 9.789, 6.157], [7.936, 5.369, 8.945], [2.058, 10.494, 14.086], [4.364, 3.748, 6.562], [8.599, 5.108, 10.339], [8.932, 8.743, 13.583], [2.082, 4.79, 7.212], [4.171, 7.804, 8.17], [0.012, 1.104, 6.884], [3.053, 9.246, 11.801], [4.382, 6.175, 7.889], [0.307, 8.926, 5.892], [2.952, 1.602, 7.367], [2.465, 1.71, 12.221], [10.321, 7.801, 10.826], [7.353, 3.145, 13.181], [5.695, 7.525, 14.458], [5.263, 8.869, 7.534], [8.683, 2.949, 15.369], [9.616, 8.091, 12.235], [6.665, 4.502, 8.682], [4.17, 8.164, 11.327], [1.804, 2.936, 9.095], [0.81, 10.486, 5.995], [0.59, 0.286, 13.469], [8.231, 9.89, 6.129], [8.718, 7.43, 16.308], [5.876, 8.885, 13.632], [0.227, 1.854, 13.769], [9.906, 9.927, 14.081], [0.596, 0.721, 8.382], [6.005, 3.055, 12.326], [2.607, 4.483, 11.987], [3.448, 6.298, 5.521], [4.139, 8.991, 5.231], [7.447, 9.346, 13.439], [1.849, 9.911, 10.949], [6.486, 2.917, 10.769], [2.056, 1.378, 8.7], [7.138, 7.2, 16.604], [9.159, 8.087, 9.723], [0.655, 0.032, 11.855], [5.513, 8.628, 12.035], [0.494, 1.992, 19.342], [10.245, 4.814, 10.352], [5.244, 4.495, 12.464], [1.498, 8.148, 5.101], [10.365, 4.466, 8.688], [7.274, 3.454, 14.774], [6.758, 9.815, 5.47], [2.825, 8.132, 7.312], [5.647, 3.525, 9.564], [8.307, 6.558, 7.981], [2.994, 7.885, 5.704], [4.199, 8.175, 9.703], [2.584, 0.394, 9.852], [4.042, 5.046, 11.554], [8.932, 0.849, 6.521], [1.083, 8.649, 10.279], [9.318, 9.075, 5.203], [3.603, 5.219, 6.782], [0.397, 2.699, 6.773], [4.455, 2.186, 7.168], [5.073, 0.924, 6.331], [4.413, 4.441, 10.048], [0.132, 3.645, 11.341], [5.297, 2.321, 8.567], [10.45, 8.149, 7.31], [1.056, 3.74, 7.882], [3.87, 6.621, 11.639], [9.045, 8.014, 8.14], [8.076, 9.159, 7.562], [2.253, 5.678, 24.839], [5.857, 7.136, 21.267], [9.249, 5.678, 24.836], [9.252, 8.538, 19.35], [9.378, 7.121, 21.028], [4.122, 5.818, 20.754], [7.595, 2.247, 19.196], [7.27, 0.85, 20.738], [9.242, 2.869, 24.895], [2.248, 0.428, 24.845], [0.5, 1.72, 24.473], [0.504, 0.466, 22.89], [5.943, 3.644, 19.149], [9.256, 9.557, 23.376], [9.254, 0.43, 24.847], [0.499, 3.193, 23.087], [4.001, 6.968, 24.471], [0.22, 7.012, 18.93], [6.898, 4.943, 15.104], [5.75, 8.118, 24.899], [7.636, 6.001, 20.806], [5.746, 0.428, 24.832], [3.012, 7.663, 18.242], [7.509, 0.461, 22.889], [2.252, 4.306, 23.368], [9.257, 4.48, 21.205], [2.302, 4.64, 21.315], [2.065, 9.89, 21.225], [3.854, 0.439, 20.649], [5.689, 9.895, 21.273], [9.246, 4.304, 23.37], [7.487, 5.714, 22.889], [0.652, 6.105, 20.795], [5.885, 8.458, 19.754], [9.219, 1.777, 20.974], [5.744, 4.308, 23.372], [2.253, 2.87, 24.896], [9.528, 9.774, 21.215], [2.251, 8.12, 24.897], [0.375, 10.006, 19.128], [2.423, 6.974, 20.252], [4.692, 6.871, 19.134], [7.505, 8.439, 23.087], [1.384, 3.858, 16.665], [5.746, 5.676, 24.85], [7.777, 4.666, 19.252], [3.989, 0.459, 22.884], [2.972, 1.352, 18.895], [5.752, 9.55, 23.368], [5.744, 2.868, 24.896], [9.673, 3.504, 17.686], [4.002, 8.435, 23.079], [5.453, 1.813, 20.459], [3.996, 1.719, 24.465], [2.225, 3.15, 19.811], [3.998, 3.182, 23.071], [7.556, 7.357, 19.287], [7.5, 6.968, 24.473], [0.504, 8.439, 23.077], [0.505, 5.716, 22.884], [7.494, 3.188, 23.077], [1.624, 0.363, 17.748], [0.504, 6.972, 24.467], [2.253, 9.556, 23.37], [4.005, 5.712, 22.888], [0.328, 5.398, 17.671], [4.304, 5.115, 15.218], [0.47, 1.196, 16.356], [7.496, 1.722, 24.467], [9.256, 8.118, 24.899], [9.455, 6.005, 16.504], [5.878, 4.568, 21.077], [2.15, 6.136, 17.096], [9.215, 3.229, 19.557], [2.215, 9.146, 17.23], [2.031, 6.449, 14.328], [1.478, 3.19, 12.754], [10.495, 2.844, 15.716], [2.901, 2.906, 14.314], [5.747, 5.041, 17.478], [4.43, 7.328, 16.756], [4.969, 10.192, 14.156], [5.004, 1.868, 12.691], [3.933, 4.187, 19.399], [5.287, 2.234, 17.796], [7.518, 9.859, 19.483], [0.726, 4.151, 14.313], [6.212, 2.262, 15.27], [0.356, 6.255, 10.698], [2.47, 5.109, 15.298], [0.625, 4.51, 19.509], [2.224, 1.856, 21.27], [0.477, 0.554, 20.813], [3.598, 0.996, 15.973], [5.343, 1.143, 16.439], [6.098, 10.207, 16.933], [5.669, 6.219, 16.09], [3.59, 1.135, 13.823], [9.214, 8.57, 17.323], [8.93, 7.648, 14.728], [4.076, 9.379, 19.3]]}, "structure_after_r2SCAN": {"cell_angstrom": [10.5, 10.5, 30.0], "elements": "Si Si O O O Si O Si Si O O Si O O Si O O O O O O Si O O Si Si Si Si O O O Si O O O O Si O Si O O O O O Si O O O Si O O Si O Si O O Si O O O Si O Si O O O O O Si O Si O O O O Hf O Hf O Hf O O Hf O Hf Hf O O Hf O O O Hf O Hf O Hf O O O Hf O Hf O Hf Hf O Hf O O O O O O O O O O O O Hf O O O O Hf Hf O O Hf O O O Hf Hf Hf O Hf O O Hf O O O O Nb O O Nb Nb O O O O O O O O O O O Nb O O Nb O Mo O Mo Nb O O O", "tags": "01101100010001111011011010111101100111011111110010010011101000001100010021211111222212222112121221111122111221211121212122121212122221222111221111111111111111111111111111111", "positions_angstrom": [[5.265, 9.789, 6.157], [7.966, 5.343, 8.946], [2.365, 10.53, 14.128], [4.364, 3.748, 6.562], [8.646, 5.083, 10.34], [9.217, 8.797, 13.631], [2.082, 4.79, 7.212], [4.171, 7.804, 8.17], [0.012, 1.104, 6.884], [3.218, 9.22, 11.767], [4.382, 6.175, 7.889], [0.307, 8.926, 5.892], [2.952, 1.602, 7.367], [2.758, 1.802, 12.291], [10.418, 7.847, 10.794], [7.675, 3.129, 13.128], [6.092, 7.511, 14.487], [5.263, 8.869, 7.534], [9.132, 2.978, 15.361], [9.811, 8.163, 12.231], [6.665, 4.502, 8.682], [4.394, 8.183, 11.347], [1.808, 2.935, 9.086], [0.81, 10.486, 5.995], [0.89, 0.344, 13.524], [8.231, 9.89, 6.129], [9.283, 7.462, 16.356], [6.155, 8.887, 13.686], [0.559, 1.906, 13.838], [10.178, 10.004, 14.099], [0.596, 0.721, 8.382], [6.282, 3.035, 12.336], [2.832, 4.582, 12.124], [3.448, 6.298, 5.521], [4.139, 8.991, 5.231], [7.722, 9.365, 13.495], [2.009, 9.903, 10.948], [6.632, 2.87, 10.739], [2.056, 1.378, 8.7], [7.704, 7.213, 16.638], [9.223, 8.128, 9.716], [0.918, 0.093, 11.908], [5.712, 8.692, 12.08], [1.191, 2.056, 19.41], [10.307, 4.826, 10.376], [5.506, 4.466, 12.486], [1.498, 8.148, 5.101], [10.365, 4.466, 8.688], [7.728, 3.442, 14.732], [6.758, 9.815, 5.47], [2.825, 8.132, 7.312], [5.715, 3.482, 9.591], [8.307, 6.558, 7.981], [2.994, 7.885, 5.704], [4.31, 8.155, 9.708], [2.659, 0.41, 9.824], [4.274, 5.051, 11.634], [8.932, 0.849, 6.521], [1.18, 8.696, 10.252], [9.318, 9.075, 5.203], [3.603, 5.219, 6.782], [0.397, 2.699, 6.773], [4.455, 2.186, 7.168], [5.073, 0.924, 6.331], [4.508, 4.398, 10.126], [0.322, 3.735, 11.399], [5.297, 2.321, 8.567], [10.45, 8.149, 7.31], [1.056, 3.74, 7.882], [4.205, 6.631, 11.67], [9.045, 8.014, 8.14], [8.076, 9.159, 7.562], [2.997, 5.735, 24.928], [6.568, 7.174, 21.356], [9.993, 5.735, 24.925], [9.95, 8.589, 19.41], [10.084, 7.181, 21.116], [4.836, 5.851, 20.838], [8.325, 2.266, 19.296], [8.011, 0.863, 20.823], [9.986, 2.925, 24.984], [2.992, 0.484, 24.934], [1.244, 1.776, 24.562], [1.248, 0.523, 22.979], [6.66, 3.646, 19.241], [10.0, 9.614, 23.465], [9.998, 0.486, 24.936], [1.243, 3.249, 23.176], [4.745, 7.025, 24.561], [0.903, 7.076, 19.012], [7.38, 4.951, 15.038], [6.495, 8.174, 24.988], [8.342, 6.05, 20.896], [6.49, 0.484, 24.921], [3.668, 7.693, 18.332], [8.253, 0.517, 22.978], [2.996, 4.362, 23.457], [10.01, 4.538, 21.291], [3.006, 4.681, 21.391], [2.797, 9.935, 21.297], [4.585, 0.481, 20.718], [6.428, 9.94, 21.355], [9.99, 4.36, 23.459], [8.231, 5.771, 22.979], [1.341, 6.138, 20.884], [6.592, 8.486, 19.84], [9.958, 1.852, 21.08], [6.488, 4.364, 23.461], [2.997, 2.927, 24.985], [10.228, 9.854, 21.295], [2.995, 8.177, 24.987], [1.083, 10.08, 19.194], [3.112, 6.998, 20.332], [5.377, 6.909, 19.228], [8.25, 8.495, 23.176], [1.948, 3.922, 16.737], [6.49, 5.732, 24.939], [8.493, 4.69, 19.355], [4.733, 0.515, 22.973], [3.655, 1.376, 18.98], [6.496, 9.606, 23.458], [6.488, 2.925, 24.985], [10.265, 3.546, 17.724], [4.746, 8.491, 23.168], [6.186, 1.849, 20.534], [4.74, 1.775, 24.555], [2.923, 3.208, 19.893], [4.742, 3.239, 23.16], [8.264, 7.387, 19.371], [8.244, 7.024, 24.563], [1.248, 8.495, 23.166], [1.25, 5.772, 22.974], [8.238, 3.245, 23.166], [2.328, 0.471, 17.748], [1.248, 7.028, 24.557], [2.997, 9.613, 23.459], [4.749, 5.768, 22.977], [0.95, 5.492, 17.742], [4.822, 5.097, 15.354], [1.016, 1.277, 16.443], [8.241, 1.778, 24.557], [10.0, 8.175, 24.988], [10.081, 6.068, 16.537], [6.604, 4.61, 21.153], [2.743, 6.205, 17.151], [9.935, 3.262, 19.694], [2.893, 9.217, 17.364], [2.576, 6.469, 14.384], [1.706, 3.241, 12.823], [10.934, 2.93, 15.902], [3.267, 2.935, 14.39], [6.423, 5.022, 17.53], [5.044, 7.3, 16.858], [5.248, 10.184, 14.236], [5.315, 1.836, 12.748], [4.657, 4.199, 19.498], [5.98, 2.218, 17.871], [8.228, 9.903, 19.54], [1.126, 4.196, 14.433], [6.669, 2.265, 15.272], [0.403, 6.294, 10.627], [2.989, 5.115, 15.342], [1.307, 4.555, 19.553], [2.928, 1.908, 21.342], [1.223, 0.582, 20.877], [4.03, 1.089, 16.108], [5.833, 1.177, 16.487], [6.585, 10.221, 16.893], [6.245, 6.185, 16.151], [3.898, 1.179, 13.916], [9.811, 8.586, 17.381], [9.388, 7.701, 14.763], [4.803, 9.42, 19.389]]}, "run_times": ["melt and quench of 2 cells with the learned potential PET-MAD, 64 runs (173 atoms): 2,499 to 8,274 s each on 4 vCPUs (AMD EPYC, Intel Xeon).", "r²SCAN relaxation, 127 runs (173 atoms): 129 to 1,338 s each on 16 vCPUs (AMD EPYC, Intel Xeon).", "HSE06 single point, 4 runs (173 atoms): 445 to 1,099 s each on 16 vCPUs (AMD EPYC, Intel Xeon)."]}